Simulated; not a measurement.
{"formula": "Sc2CSb", "space_group": "R-3m", "property": "orbital make-up of the electronic states", "method": {"name": "r²SCAN, with Löwdin's projections of the states", "program": "our DFT code", "known_error": "In our tests on 61 crystals, our DFT code and VASP agreed within 0.05 eV on a centre and 1 point on a share nine times in ten, but another choice of orbitals often changes a share by 10 to 60% of itself, and typically moves a centre by 0.1 eV, or by 0.3 for an early metal's d and 0.7 for a metal's p."}, "notes": ["Our DFT code projects the states on free atoms' orbitals, made orthogonal by Löwdin's method, and our own script averages over energy, so counts and shares are approximate.", "A shell's centre is the mean energy of the middle 80% of its filled states, over all its element's atoms, and its marks are the means around their 10% and 90% points. Its count includes its share of the bonds, so a formally empty shell has one too.", "Energies are from the Fermi level, and states are counted down to −17 eV. A shell may have gaps between its marks, so its centre is a mean and needn't be a level. Weight in a distant band can pull a mark far out, and the centre too.", "Densities of states are of both spins, and are converged to about 5%, except beside narrow peaks and in dips. Those at the Fermi level are averaged over about 0.1 eV, so beside a steep edge they take in its tail.", "The rest of the states lies in shells that aren't named, such as most elements' outer s, or in no orbital, as between the atoms. Most metals' empty p shells aren't projected on, so their neighbours' counts and shares take in part of that weight.", "The d shell of Sc is wide enough to take in part of the neighbours' states, so its weight in the filled states and at the Fermi level can be too high.", "These states are calculated without spin–orbit coupling, which would split Sb 5p."], "structure": {"cell": {"a": 3.422, "c": 21.378}, "sites": [["Sc", "6c", 0, 0, 0.2775], ["C", "3a", 0, 0, 0], ["Sb", "3b", 0, 0, 0.5]], "relaxed_in": "r²SCAN", "starting_structure": "a calculated one from the Alexandria database"}, "values": {"filled_shells": {"Sc 3d": {"electrons_per_atom": 1.8, "centre_eV": null, "lower_mark_eV": null, "upper_mark_eV": -0.8}, "C 2p": {"electrons_per_atom": 3.5, "centre_eV": -2.29, "lower_mark_eV": -3.7, "upper_mark_eV": -1.7}, "Sb 5s": {"electrons_per_atom": 1.7, "centre_eV": -9.69, "lower_mark_eV": -11.5, "upper_mark_eV": -5.9}, "Sb 5p": {"electrons_per_atom": 3.6, "centre_eV": -3.15, "lower_mark_eV": null, "upper_mark_eV": -1.1}}, "states_at_the_fermi_level_per_eV_per_atom": 0.27, "mean_states_per_eV_per_atom_in_ranges_from_the_fermi_level": {"−1.5 to 0 eV": 0.19, "−0.3 to 0 eV": 0.28, "0 to 0.3 eV": 0.24, "0 to 1.5 eV": 0.56}, "shares_at_the_fermi_level_percent": {"Sc 3d": 70, "Sb 5p": 24, "C 2p": 1, "Sb 5s": 1, "the rest": 4}, "states_at_the_fermi_level_per_eV_per_atom_of_its_element": {"Sc 3d": 0.37, "C 2p": 0.014, "Sb 5s": 0.01, "Sb 5p": 0.26}}, "ground_state": {"method": "r²SCAN", "program": "our DFT code", "energy_above_hull_meV_per_atom": 18, "magnetic_order": "none"}, "notes_on_the_results": {"notes": ["Part of Sc 3d lies far down, among the s bands, which pull its lower mark down to −7.9 eV, and can pull its centre too, which comes out at −2.62 eV, so neither is given as a value.", "Part of Sb 5p lies far down, among the s bands, which pull its lower mark down to −5.8 eV, so that isn't given as a value.", "Within 1.5 eV of the Fermi level the density of states, per eV and atom and averaged over about 0.1 eV, is highest (0.96) at the upper end of that range. Within 1.5 eV of the Fermi level it is lowest (0.15) at −1.00 eV.", "The remaining notes are on the crystal's structure and ground state.", "Another structure of this formula, one from OQMD in space group P6_3/mmc, lies 13 meV per atom below the crystal."]}, "run_times": {"this_property": ["Our DFT code, r²SCAN single point with density of states (4 atoms, 12×12×12 k-mesh, 22×22×22 k-mesh for the density of states): 13 s on 16 vCPUs (AMD EPYC)."]}}